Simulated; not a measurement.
{"formula": "Y6NiSn2", "space_group": "P-62m", "property": "magnetic moments under pressure", "method": {"name": "r²SCAN, from cells of slightly less and more volume with the shape and atoms relaxed, at 0 K", "program": "dft", "known_error": "In our tests of r²SCAN on three strongly magnetic metals, the net moment's fall with pressure was within 12% of the measured one in two of them, but three times too small in YFe₂, and in 29 crystals whose d ln m/d ln V was 1 or more, another meta-GGA found no magnetic order in half, and typically differed by a factor of two in the rest."}, "notes": ["The values leave out spin–orbit coupling.", "The remaining notes are on the crystal's structure and ground state.", "r²SCAN can give a metal moments that are too large, or that the real one lacks, and can choose the wrong order."], "values": {"log_moment_slope_with_log_volume": -0.26, "hydrostatic_bulk_modulus_GPa": 61.9}, "structure": {"cell": {"a": 8.447, "c": 3.992}, "sites": [["Y", "3f", 0.4048, 0, 0], ["Y", "3g", 0.7606, 0, 0.5], ["Ni", "1a", 0, 0, 0], ["Sn", "2d", "1/3", "2/3", 0.5]], "relaxed_in": "r²SCAN", "starting_structure": "a calculated one from the Alexandria database"}, "ground_state": {"method": "r²SCAN", "program": "dft", "energy_above_hull_meV_per_atom": 41, "magnetic_order": "ferromagnetic"}, "notes_on_the_results": {"notes": ["With 2% less and more volume (steps of 0.02 in ln V), and the shape and atoms relaxed, in the same magnetic order, the pressure changes by +1.28 and −1.19 GPa, which is a bulk modulus of 61.9 GPa. Each 1% of volume changes a by 0.24% and c by 0.52%.", "The integral of the spin density's size, which is 0.51 μB per atom, changes by +0.50% when squeezed and by −0.54% when stretched, so d ln m/d ln V is −0.26. The net moment changes by +0.054 and −0.056 μB per formula unit."]}, "run_times": {"this_property": ["r²SCAN relaxation in a fixed cell, 7 runs (9 atoms, 468 k-points, spin-polarised): from 31 s to 63 s (both of those: 2 steps) on 16 vCPUs (Intel Xeon), summing to 4.8 min."]}}